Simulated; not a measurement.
{"formula": "PaVO4", "space_group": "Cmmm", "property": "effective masses", "method": {"name": "r²SCAN without spin–orbit coupling or phonons, as the bare bands' conductivity masses, averaged over each edge's carriers at 300 K", "program": "The DFT code and BoltzTraP2 26.3.1"}, "notes": ["A carrier's mass is the harmonic mean over directions.", "The distance to the next band is the least at one k-point, among the states within 0.1 eV of the edge.", "A density-of-states mass is that of one band with both spins which would hold as many carriers.", "The moments are held in their order, which a real crystal may have lost at 300 K. Another order, even of nearly the same energy, can halve or double a heavy mass.", "In reality an actinide's 5f bands are much changed by spin–orbit coupling and by correlation, which are left out, so the figures for any edge that is made of them are only a rough guide.", "Coordinates of k are in the reciprocal axes of the conventional cell.", "The remaining notes are on the crystal's structure and ground state.", "Few compounds of Pa have been made, so a missing competing phase is likelier than usual.", "r²SCAN can choose the wrong magnetic order, or give one to a crystal that really has none."], "caution": "Some of these results are doubtful; see the notes after them.", "values": {"electron_mass_mₑ": 3.4, "electron_masses_by_direction_mₑ": {"along c": 2.0, "along a": 5.0, "along b": 5.7}, "electron_density_of_states_mass_mₑ": 2.2, "effective_density_of_conduction_states_at_300_K_per_cm3": 7.9e+19, "conduction_bottom_at": "zone-boundary point k = (0, 1, 0.5)", "distance_to_the_next_conduction_band_of_its_spin_eV": 0.86, "distance_to_the_conduction_bottom_of_the_other_spin_eV": 0.88, "hole_mass_mₑ": 3.3, "hole_masses_by_direction_mₑ": {"along c": 2.1, "along b": 3.6, "along a": 6.6}, "hole_density_of_states_mass_mₑ": 2.1, "effective_density_of_valence_states_at_300_K_per_cm3": 7.8e+19, "valence_top_at": "zone-boundary point k = (0, 1, 0.5)", "distance_to_the_next_valence_band_of_its_spin_eV": 0.87, "distance_to_the_valence_top_of_the_other_spin_eV": 1.77}, "structure": {"cell": {"a": 6.592, "b": 6.694, "c": 3.492}, "sites": [["Pa", "2a", 0, 0, 0], ["V", "2c", 0.5, 0, 0.5], ["O", "4h", 0.2055, 0, 0.5], ["O", "4i", 0, 0.3146, 0]], "relaxed_in": "r²SCAN", "starting_structure": "a calculated one from the Alexandria database"}, "ground_state": {"method": "r²SCAN", "program": "dft", "energy_above_hull_meV_per_atom": 130, "magnetic_order": "ferromagnetic"}, "notes_on_the_results": {"notes": ["The gap of these bands, 0.29 eV, is well under HSE06's, 2.42, but HSE06 can overstate the gaps of such compounds, so either may be the nearer.", "The real crystal may be a metal, without these band edges.", "The remaining notes are on the crystal's structure and ground state.", "The crystal lies 130 meV per atom above another structure of this formula, one from our own calculations in space group P2/c.", "Without a U, the gap in r²SCAN of a compound with moments on an open d shell can be several times too narrow."], "on_the_method": {"known_error": "We have no test on magnets or on bands as narrow as its electrons' and holes', whose masses depend strongly on the functional, and whose real carriers often hop as small polarons."}}, "run_times": {"this_property": ["r²SCAN single point with band energies, 2 runs (6 atoms, 512 k-points, spin-polarised): 20 s (bands at 31 k-points) and 21 s (bands at 124 k-points) on 4 vCPUs (Intel Xeon).", "r²SCAN single point with band energies, 3 runs (6 atoms, 512 k-points, spin-polarised): from 8 s (bands at 184 k-points) to 13 s (bands at 320 k-points) on 16 vCPUs (Intel Xeon), summing to 30 s.", "BoltzTraP2, band interpolation and Boltzmann transport (6 atoms, 2 bands, 315 irreducible k-points): 6 s on 4 vCPUs (AMD EPYC).", "Together these used 11 vCPU-minutes."]}}